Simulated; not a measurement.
{"step": "SiF2* → SiF* + F*", "face": "TaSi₂(10-12)", "about": "Part of a network of reactions for the thermal atomic layer deposition of TaSi2 on itself. The slab was cut from the crystal at rev-vdW-DF2's lattice (a = 4.800, c = 6.586 Å), and is 7.6 Å thick, with its lowest 52% of atoms held and Si outermost. In rev-vdW-DF2 it had the lowest surface energy of 24 endings of 6 low-index faces that aren't polar, each in its smallest cell, at chemical potentials midway between those of the film's equilibria with its two neighbouring solids. In rev-vdW-DF2's tests of this slab with Cl, CO and an adatom, a finer k-mesh than the energies' moved an energy of adsorption by up to 0.009 eV (0.6%), a wider cell (where the site was the same) by 0.01 eV (0.7%), and more held layers by 0.06 eV (3.8%), where the percentages are of those energies' mean size.", "method": "Plane-wave PAW DFT in our DFT code. rev-vdW-DF2 made the structures and vibrations, from starts that learned potentials proposed, and r²SCAN+rVV10, optB88-vdW and RPBE are single points on those structures. optB88-vdW is close kin to rev-vdW-DF2, so their agreement shows little, and RPBE has no dispersion, so it binds large fragments too weakly. A star marks what is adsorbed. Each fragment is alone in its cell on a clean face, where a film that grows is crowded and rough. Energies are electronic, with no zero-point energy unless they say so. The slab is Ta27Si60, with its lowest 45 atoms held, in a cell of 1.53 nm² by 22.5 Å, with a dipole correction. Its k-mesh is 2×2 shifted for structures and 3×3 shifted for energies, which are extrapolated from a Gaussian smearing of 0.2 eV. Each energy had a search for lower electronic states. rev-vdW-DF2's also tested for a magnet, and the other methods have spin only where it found one. Wavenumbers are with the slab held still, so by the reduced mass the stretch of a bond to one of its atoms is too low, by up to about half where that atom is much the lighter. Reactants and products are each at their lowest found, and apart, from runs that aren't among those timed here. Free molecules and solids were relaxed in rev-vdW-DF2 too, in cells and meshes of their own, and each method has one cutoff for them and the slab. Atoms count as bonded within 1.22 times the sum of their covalent radii plus 0.1 Å, and hollows of different stacking aren't told apart.", "search": "The learned potential PET-MAD began 18 scans and 40 guesses with the bonds half made, and refined the lowest, which it also tried at 24 other places. Another learned potential climbed from 32 copies of the lowest tops. DFT tried 4 of the lowest paths, and a lower one may exist. Moves between sites and conformers are taken to be faster than the step. One calculator jumped between all these structures, which is the likely cause of any warning on its trajectory's energy.", "known_errors": ["Against 15 barriers of small molecules on Ru, Rh, Ir and NiAl, derived from measurements (three are those of functionals that match molecular beams, one of them RPBE), the mean absolute error was 0.41 eV (46% of the mean size) in rev-vdW-DF2, 0.50 (55%) in r²SCAN+rVV10, 0.35 (39%) in optB88-vdW and 0.16 (18%) in RPBE. On average rev-vdW-DF2 put the 7 from the gas 0.56 eV (77%) too low, the 5 splittings on the surface 0.29 eV (31%) too low and the 3 recombinations 0.28 eV (22%) too high. In rev-vdW-DF2, 29 differences between them of over 0.2 eV (0.87 on average) were 58% off, and 86% had the right sign. So rev-vdW-DF2 missed our pass mark (0.2 eV and 25%, with differences under 50% off and 85% right in sign). RPBE met it. Trends between faces are barely tested. No measured case had a halogen, a precursor or a large ligand, or was on Mo or a silicide.", "A random 162 steps were searched again on PET-MAD alone, about three times as hard and from another seed. In rev-vdW-DF2 its top was over 0.1 eV lower (about 14% of a typical barrier) in 24, and that much higher in 11. Only 10 of the lower ones were converged saddles that lead to the products, and those were at most 0.5 eV lower.", "As a test of the program alone, VASP made r²SCAN+rVV10 single points on the same structures for 1099 steps of smaller fragments without spin. Its barriers differed from our DFT code's by a mean 0.004 eV (0.6% of their mean size), and by at most 0.03."], "outcome": "The top is a saddle that was converged on DFT's forces, with a negative curvature along its mode. DFT relaxations from its two sides gave the structures before and after it. Those could stop at 0.05 eV/Å, so either may be a shelf and no true minimum.", "top_above_the_reactants_eV": {"rev-vdW-DF2": 0.46, "r²SCAN+rVV10": 0.5, "optB88-vdW": 0.48, "RPBE": 0.63, "range": "0.17 eV, 33% of their mean size (0.04 eV without RPBE)"}, "top_above_the_free_molecule_eV": {"rev-vdW-DF2": -1.28, "r²SCAN+rVV10": -1.61, "optB88-vdW": -1.22, "RPBE": -0.69, "range": "0.92 eV, 77% of their mean size (0.39 eV without RPBE)", "signs": "agree"}, "reaction_energy_eV": {"rev-vdW-DF2": -0.14, "r²SCAN+rVV10": -0.13, "optB88-vdW": -0.07, "RPBE": -0.13, "range": "0.07 eV, 60% of their mean size (0.07 eV without RPBE)", "signs": "agree"}, "rates": {"about": "By transition-state theory, at kT/h over the highest in free energy of the top and the two sides, with no tunnelling, diffusion or count of equivalent paths. Where two fragments meet, a constant is per site, and is to be multiplied by both coverages. The adsorbate's atoms vibrate harmonically on a rigid slab, with imaginary modes and those under 50 cm⁻¹ raised to that, which understates the entropy of what is loosely bound.", "°C": [200, 300, 400], "forward": {"rev-vdW-DF2_zero_point_change_to_the_top_eV": -0.03, "rev-vdW-DF2_prefactor_over_the_top_at_300_°C_per_s": "7.6e+11", "log10_rate_constant_per_s": {"rev-vdW-DF2": [7.3, 8.1, 8.7], "r²SCAN+rVV10": [6.8, 7.7, 8.3], "optB88-vdW": [7.1, 7.9, 8.5], "RPBE": [5.5, 6.6, 7.4], "range": [1.8, 1.5, 1.3], "range_without_RPBE": [0.5, 0.4, 0.4]}}, "backward": {"rev-vdW-DF2_zero_point_change_to_the_top_eV": -0.01, "rev-vdW-DF2_prefactor_over_the_top_at_300_°C_per_s": "2.8e+12", "log10_rate_constant_per_s": {"rev-vdW-DF2": [6.3, 7.4, 8.1], "r²SCAN+rVV10": [5.9, 7.1, 7.9], "optB88-vdW": [6.8, 7.8, 8.5], "RPBE": [4.5, 5.9, 6.9], "range": [2.3, 1.9, 1.6], "range_without_RPBE": [0.9, 0.7, 0.6]}}, "from_the_gas": {"about": "Of an ideal gas that is trapped at every collision, and then either leaves or takes this step, on 15 sites a nm².", "collisions_per_site_and_s_at_10_Pa": [9900.0, 9000.0, 8300.0], "log10_chance_per_collision": {"rev-vdW-DF2": [0.0, 0.0, 0.0], "r²SCAN+rVV10": [0.0, 0.0, 0.0], "optB88-vdW": [0.0, 0.0, 0.0], "RPBE": [0.0, 0.0, -0.2], "range": [0.0, 0.0, 0.2], "range_without_RPBE": [0.0, 0.0, 0.0]}}}, "in_rev-vdW-DF2": {"apart": {"SiF2*": "Si to 1 Si and 1 Ta", "F*": "F to 1 Si", "SiF*": "Si to 2 Si and 2 Ta"}, "along_the_path": {"before": {"eV_against_the_top_on_the_structures_mesh": -0.23, "parting_Si2–F3_Å": 1.71, "bonded": "Si to 2 Si and 2 Ta; F to 1 Ta"}, "top": {"eV_against_the_top_on_the_structures_mesh": 0.0, "parting_Si2–F3_Å": 2.25, "bonded": "Si to 2 Si and 2 Ta; F to 1 Ta"}, "after": {"eV_against_the_top_on_the_structures_mesh": -0.07, "parting_Si2–F3_Å": 2.79, "bonded": "Si to 2 Si and 2 Ta; F to 1 Ta"}}, "at_the_top": {"bonds_to_the_slab_Å": {"Si2–Si(s)": [2.5, 2.51], "Si2–Ta(s)": [2.58, 2.66], "F3–Ta(s)": [2.06]}, "own_bonds_Å": {"F1–Si2": 1.61, "Si2–F3": 2.25}, "bader_charge_e": -0.75, "bader_charges_e": {"F1": -0.85, "Si2": 0.85, "F3": -0.75}, "work_function_eV": {"clean": 4.94, "with_it": 5.11}, "d_band_centre_of_the_bonded_atoms_when_clean_eV": 0.59, "largest_move_of_a_slab_atom_Å": 0.99, "wavenumbers_cm-1": "135i 117 130 150 212 226 267 435 844", "structure_Å": "F1 0.00 0.00 2.01; Si2 0.24 -0.09 0.42; F3 1.04 -2.17 0.77; Ta(s) -1.38 -0.55 -1.54; Ta(s) 1.70 -1.70 -1.12; Si(s) -0.47 2.04 -0.67; Si(s) 2.45 0.81 -0.36"}}, "notes": ["No barrier was sought between the gas and its adsorbed state."], "notes_on_the_results": {"doubts": ["The top moves an atom of the slab by 0.99 Å, so it doesn't simply lie on the face as that was cut."]}, "run_times": ["a search for a fragment's poses with the learned potential PET-MAD (90 atoms): 402 s on 16 vCPUs (AMD EPYC).", "a search for a step's saddles with the learned potential PET-MAD (90 atoms): 912 s on 16 vCPUs (AMD EPYC).", "rev-vdW-DF2 search for a saddle and its ends in our DFT code, with the learned potential PET-MAD choosing the steps, 2 runs (90 atoms): 631 to 932 s each on 16 vCPUs (AMD EPYC).", "rev-vdW-DF2 relaxation of a slab in our DFT code (87 atoms): 36 s on 16 vCPUs (AMD EPYC).", "rev-vdW-DF2 single point on a slab in our DFT code, with a search for lower electronic states, 3 runs (87 to 90 atoms): 24 to 313 s each on 16 vCPUs (AMD EPYC).", "r²SCAN+rVV10 single point on a slab in our DFT code, with a search for lower electronic states, 2 runs (87 to 90 atoms): 109 to 243 s each on 16 vCPUs (AMD EPYC).", "optB88-vdW single point on a slab in our DFT code, with a search for lower electronic states, 2 runs (87 to 90 atoms): 45 to 69 s each on 16 vCPUs (AMD EPYC).", "RPBE single point on a slab in our DFT code, with a search for lower electronic states, 2 runs (87 to 90 atoms): 39 to 68 s each on 16 vCPUs (AMD EPYC).", "searches for saddles and their ends with a learned potential, and not DFT (90 atoms): 18 s on one shared H100.", "rev-vdW-DF2 force constants of an adsorbate by finite differences in our DFT code (90 atoms): 342 s on 16 vCPUs (AMD EPYC)."]}